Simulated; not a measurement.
{"formula": "Hf7TiO16", "space_group": "P-1", "property": "surface energy and band edges", "of": {"face": "(0 0 1)", "terminations": ["2 O, with 2 Hf at 0.60 Å and 2 O at 0.73 Å beneath it as cut", "2 O, with 2 Hf at 0.63 Å, 2 O at 0.80 Å, 2 O at 1.00 Å, 2 Hf at 1.17 Å and 2 O at 1.80 Å beneath it as cut"]}, "method": {"name": "r²SCAN on a slab", "program": "dft"}, "notes": ["The cut parts a slightly buckled plane of atoms, and a face that ends in the whole plane can have very different values.", "The cut breaks 16.0 Hf–O (2.02 to 2.27 Å) and 1.5 Ti–O (1.88 Å) bonds per nm², for the two new faces together.", "The slab's two sides differ, so its energy and stress are their means, and any pair of numbers is in the order of the terminations.", "The slab is bare and stoichiometric. A learned potential (PET-OMat) chose its cut and starting positions, from which r²SCAN relaxed it, with its middle held.", "The values leave out spin–orbit coupling.", "The remaining notes are on the crystal's structure and ground state.", "In a wide-gap oxide of Ti, V, Nb, Ta, Mo or W, the gap in r²SCAN is typically 0 to 15% below the measured edge of absorption, by our tests."], "caution": "Some of these results are doubtful; see the notes after them.", "structure": {"cell": {"a": 8.411, "b": 8.476, "c": 9.424, "alpha": 111.07, "beta": 107.69, "gamma": 104.98}, "sites": [["Hf", "2i", 0.1209, 0.3688, 0.0363], ["Hf", "2i", 0.124, 0.8671, 0.5358], ["Hf", "2i", 0.1643, 0.1606, 0.2839], ["Hf", "2i", 0.3313, 0.8396, 0.2135], ["Hf", "2i", 0.3337, 0.3446, 0.7198], ["Hf", "2i", 0.3742, 0.1289, 0.9658], ["Hf", "2i", 0.3745, 0.6322, 0.4668], ["Ti", "2i", 0.1717, 0.6536, 0.778], ["O", "2i", 0.0878, 0.8821, 0.1413], ["O", "2i", 0.0891, 0.3914, 0.6436], ["O", "2i", 0.0993, 0.3963, 0.266], ["O", "2i", 0.1119, 0.9006, 0.7664], ["O", "2i", 0.1325, 0.0999, 0.4898], ["O", "2i", 0.1333, 0.595, 0.9847], ["O", "2i", 0.2387, 0.6975, 0.6185], ["O", "2i", 0.244, 0.2041, 0.1148], ["O", "2i", 0.2573, 0.7997, 0.391], ["O", "2i", 0.2608, 0.303, 0.8926], ["O", "2i", 0.3617, 0.8979, 0.0081], ["O", "2i", 0.3671, 0.4058, 0.5154], ["O", "2i", 0.3897, 0.1007, 0.7346], ["O", "2i", 0.3894, 0.6017, 0.2362], ["O", "2i", 0.4049, 0.6212, 0.8593], ["O", "2i", 0.4131, 0.1202, 0.3599]], "relaxed_in": "r²SCAN", "starting_structure": "an ordered model of a disordered alloy, made by putting other elements into a structure from the Materials Project or the Crystallography Open Database and relaxing it with the learned potential PET-OMat", "slab": {"atoms": 96, "thickness_A": 15.8, "surface_cell": {"a": 8.41, "b": 8.48, "gamma": 105.0}}}, "values": {"mean_surface_energy_J_per_m2": null, "ionisation_energy_eV": null, "electron_affinity_eV": null}, "ground_state": {"method": "r²SCAN", "program": "dft", "energy_above_hull_meV_per_atom": 16, "magnetic_order": "none"}, "notes_on_the_results": {"notes": ["More than 3.5 Å below the face, neighbouring atoms move 0.5 Å against each other as the slab relaxes, so it may no longer be a piece of this crystal. So its figures are unreliable, and none is given as a value."], "on_the_method": {"known_error": "None applies, since it gives no value."}}, "run_times": {"this_property": ["The learned potential PET-OMat, first guess at the structure, which DFT may not use (48 atoms): 20 s on 4 vCPUs (AMD EPYC).", "The learned potential PET-OMat, screening and relaxations of candidate slabs, 4 runs: from 2.6 min (at most 128 atoms, 1 face) to 11 min (at most 200 atoms, 8 faces) on 16 vCPUs (AMD EPYC), summing to 22 min.", "r²SCAN relaxation in a fixed cell, 7 runs (4 k-points, cell with vacuum): from 83 s (96 atoms, 7 steps) to 12 min (288 atoms, 6 steps) on 16 vCPUs (AMD EPYC), summing to 29 min.", "r²SCAN single point, 14 runs: from 23 s (48 atoms, 36 k-points) to 7.4 min (288 atoms, 4 k-points, cell with vacuum) on 16 vCPUs (AMD EPYC), summing to 29 min.", "r²SCAN single point with band energies, 5 runs: from 13 s (48 atoms, 12 k-points, bands at 1 k-point) to 17 min (288 atoms, 4 k-points, bands at 14 k-points, cell with vacuum) on 16 vCPUs (AMD EPYC), summing to 28 min.", "HSE06 single point with band energies (48 atoms, 12 k-points, bands at 2 k-points): 79 s on 32 vCPUs (AMD EPYC).", "HSE06 single point, 2 runs (96 atoms, 4 k-points, cell with vacuum): 49 min to 7.4 h each on 32 vCPUs (AMD EPYC).", "Together these used 291 vCPU-hours.", "These runs were for 4 cuts of its faces together."]}}